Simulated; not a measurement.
{"formula": "LaNiF5", "space_group": "C2/c", "property": "effective masses", "method": {"name": "r²SCAN+U without spin–orbit coupling or phonons, as the bare bands' conductivity masses, averaged over each edge's carriers at 300 K", "program": "The DFT code and BoltzTraP2 26.3.1"}, "notes": ["A carrier's mass is the harmonic mean over directions.", "The distance to the next band is the least at one k-point, among the states within 0.1 eV of the edge.", "The moments are held in their order, which a real crystal may have lost at 300 K. Another order, even of nearly the same energy, can halve or double a heavy mass.", "Values are capped at 50 mₑ. A heavier mass is only rough, and the interpolation's noise can make it far too light.", "These masses can depend strongly on the U, and with the same U two codes differed by a quarter in one of our tests. Real carriers in such a crystal may hop as small polarons, which are left out.", "Coordinates of k are in the reciprocal axes of the conventional cell.", "The remaining notes are on the crystal's structure and ground state.", "In our tests on five chlorides and bromides, the gap in r²SCAN with a U was up to 1.5 eV too narrow. We have tested no fluoride, whose gap may be several eV too narrow.", "r²SCAN+U can choose the wrong magnetic order, or give one to a crystal that really has none."], "caution": "Some of these results are doubtful; see the notes after them.", "values": {"electron_mass_mₑ": 29, "electron_masses_by_direction_mₑ": {"along b": 10, "along c": "over 50", "normal to the bc plane": "over 50"}, "electron_density_of_states_mass_mₑ": 22, "effective_density_of_conduction_states_at_300_K_per_cm3": 2.6e+21, "conduction_bottom_at": "zone-boundary point k = (1, 0, −0.5)", "distance_to_the_next_conduction_band_of_its_spin_eV": 0.18, "hole_mass_mₑ": 39, "hole_masses_by_direction_mₑ": {"at 5° from a": 22, "along b": 47, "at 5° from the normal to the ab plane": "over 50"}, "hole_density_of_states_mass_mₑ": 23, "effective_density_of_valence_states_at_300_K_per_cm3": 2.8e+21, "valence_top_at": "zone-boundary point k = (0.5, 0.5, 0)", "distance_to_the_next_valence_band_of_its_spin_eV": 0.0}, "structure": {"cell": {"a": 9.32, "b": 6.682, "c": 7.938, "beta": 115.23}, "sites": [["La", "4e", 0, 0.442, 0.25], ["Ni", "4a", 0, 0, 0], ["F", "4e", 0, 0.0798, 0.25], ["F", "8f", 0.0108, 0.3007, 0.9694], ["F", "8f", 0.2315, 0.022, 0.6181]], "relaxed_in": "r²SCAN+U (U = 2.4 eV on Ni)", "starting_structure": "a calculated one from the Alexandria database"}, "ground_state": {"method": "r²SCAN+U", "program": "dft", "energy_above_hull_meV_per_atom": 108, "magnetic_order": "antiferromagnetic"}, "notes_on_the_results": {"notes": ["Electrons, whose edge lies at the zone-boundary point k = (1, 0, −0.5): 10.2 mₑ along b, 220 along c and 2500 normal to the bc plane, with a harmonic mean of 29.1. Their density-of-states mass, with all bands and valleys, is 22.0 mₑ. At the edge's own wavevector, the next band of its spin lies 0.24 eV higher. Among the states within 0.1 eV of the edge, that vertical distance falls to about 0.18 eV.", "Holes, whose edge lies at the zone-boundary point k = (0.5, 0.5, 0): 21.7 mₑ at 5° from a, 47.0 along b and 120 at 5° from the normal to the ab plane, with a harmonic mean of 39.5. Their density-of-states mass, with all bands and valleys, is 23.4 mₑ. At the edge's own wavevector, the next band of its spin lies 0.10 eV lower. Among the states within 0.1 eV of the edge, that vertical distance falls to zero."], "on_the_method": {"known_error": "We have no test on magnets or on bands as narrow as its electrons' and holes', whose masses depend strongly on the functional and the U, and whose real carriers often hop as small polarons."}}, "run_times": {"this_property": ["r²SCAN+U single point with band energies, 4 runs (14 atoms, 196 k-points, spin-polarised): from 25 s (bands at 185 k-points) to 49 s (bands at 320 k-points) on 16 vCPUs (AMD EPYC), summing to 2.3 min.", "BoltzTraP2, band interpolation and Boltzmann transport (14 atoms, 12 bands, 268 irreducible k-points): 8 s on 4 vCPUs (AMD EPYC).", "Together these used 38 vCPU-minutes."]}}